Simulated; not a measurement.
{"formula": "Ba2Sr6RhIr", "space_group": "Fm-3m", "property": "Mössbauer parameters", "of": {"nucleus": "193Ir"}, "method": {"name": "r²SCAN", "program": "dft", "known_error": "These runs use the DFT code's usual PAW data, as the ground state did."}, "notes": ["The parameters are for atoms at rest. Velocities are for the γ ray of 73 keV.", "The hyperfine field rests on the calculated magnetic order, leaves out its orbital and dipolar parts, which can be as large, and isn't given as a value. It has hardly been tested at this nucleus, and may be several times off.", "The isomer shift is against Ir metal, from the density at the nucleus by a straight line that is fitted to the measured shifts of 7 sites. So few sites make the known error itself unsure, and five of them are complex ions, which we calculated in salts of our own choice.", "The values leave out spin–orbit coupling.", "The remaining notes are on the crystal's structure and ground state.", "r²SCAN can give a metal moments that are too large, or that the real one lacks, and can choose the wrong order."], "caution": "The crystal's structure or ground state is in some doubt; see the notes after the results.", "values": {"sites": {"Ir": {"isomer_shift_mm_per_s": 2.21, "quadrupole_splitting_mm_per_s": 0, "contact_hyperfine_field_T": null}}}, "structure": {"cell": {"a": 12.07}, "sites": [["Ba", "8c", 0.25, 0.25, 0.25], ["Sr", "24e", 0.2513, 0, 0], ["Rh", "4a", 0, 0, 0], ["Ir", "4b", 0.5, 0.5, 0.5]], "relaxed_in": "r²SCAN", "starting_structure": "a calculated one from the Alexandria database"}, "ground_state": {"method": "r²SCAN", "program": "dft", "energy_above_hull_meV_per_atom": 75, "magnetic_order": "ferromagnetic", "kind_of_order_is_decided_in_this_method": false}, "notes_on_the_results": {"notes": ["At Ir the calculation gives a contact hyperfine field of +123.4 T, counted as positive along the crystal's net spin moment.", "The remaining notes are on the crystal's structure and ground state.", "The magnetic order is undecided, since the lowest states are too close to rank with confidence."]}, "run_times": {"this_property": ["r²SCAN single point with electric field gradients (10 atoms, 1,024 k-points, spin-polarised): 15 min on 4 vCPUs (Intel Xeon).", "r²SCAN single point with electric field gradients on a coarser k-mesh as a check (10 atoms, 432 k-points, spin-polarised): 13 min on 4 vCPUs (Intel Xeon).", "Together these used 1.9 vCPU-hours."]}}